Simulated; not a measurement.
{"formula": "C10H16N2O4", "space_group": "P2_1/c", "property": "refractive index and optical absorption", "method": {"name": "r²SCAN+rVV10 by independent particles, moved to HSE06's gap, without excitons, local fields, phonons or spin–orbit coupling", "program": "dft", "known_error": "In our tests on three crystals of molecules or rare-gas atoms the refractive index was 6 to 9% too high, partly because their relaxed cells are denser than the measured ones."}, "notes": ["Local fields, which are strong in a molecule or a molecular ion, would lower the index most along its bonds, and can halve the birefringence, though they hardly changed a carbonate's.", "The onsets rest on HSE06's gap, which is too narrow in such crystals, and leave out excitons, which lower a real edge and so take back much of that error, or reverse it. In our two tests, that gap lay 0.3 and 0.4 eV above the measured edge of absorption.", "Coordinates of k are in the reciprocal axes of the conventional cell.", "The remaining notes are on the crystal's structure and ground state.", "In a crystal of molecules, the gap in r²SCAN+rVV10 was typically 35 to 45% narrower than by G₀W₀ in our tests."], "structure": {"cell": {"a": 4.962, "b": 5.232, "c": 21.865, "beta": 102.72}, "sites": [["C", "4e", 0.0533, 0.1956, 0.04], ["C", "4e", 0.103, 0.5629, 0.1848], ["C", "4e", 0.1897, 0.1686, 0.9914], ["C", "4e", 0.289, 0.7957, 0.1911], ["C", "4e", 0.4411, 0.6789, 0.639], ["H", "4e", 0.0643, 0.0746, 0.3569], ["H", "4e", 0.0115, -0.0452, 0.7256], ["H", "4e", 0.1025, 0.1456, 0.5723], ["H", "4e", 0.1701, 0.5283, 0.6915], ["H", "4e", 0.2208, 0.1104, 0.6811], ["H", "4e", 0.3442, 0.1955, 0.484], ["H", "4e", 0.299, -0.0301, 0.8912], ["H", "4e", 0.4421, 0.7945, 0.2356], ["O", "4e", 0.3914, -0.022, 0.854], ["O", "4e", 0.413, 0.6744, 0.0948], ["N", "4e", 0.1365, 0.5267, 0.4514]], "relaxed_in": "r²SCAN+rVV10", "starting_structure": "a measured one from the Crystallography Open Database"}, "values": {"refractive_index_at_long_wavelengths": 1.61, "electronic_permittivity": 2.6, "refractive_index_at_589_nm": 1.63, "refractive_index_at_589_nm_by_polarisation": {"at 40° from a": 1.55, "along b": 1.66, "at 27° from c": 1.68}, "birefringence_at_long_wavelengths": 0.125, "birefringence_at_589_nm": 0.131, "abbe_number": 40, "onset_of_direct_absorption_at_1_per_μm_eV": 4.75, "onset_above_band_gap_eV": 0.37, "onset_of_direct_absorption_at_10_per_μm_eV": 5.1, "direct_absorption_at_589_nm_per_μm": 0, "efficiency_of_an_ideal_solar_cell_0.5_μm_thick_by_direct_absorption_percent": 0.0}, "ground_state": {"method": "r²SCAN+rVV10", "program": "dft", "energy_above_hull_meV_per_atom": 155, "magnetic_order": "none"}, "notes_on_the_results": {"notes": ["Every transition is moved up by 1.24 eV, which makes the least direct gap 4.47 eV, as in HSE06. The band gap in HSE06 is 4.39 eV, and without phonons nothing is absorbed between the two.", "The transition across r²SCAN+rVV10's least direct gap, at the zone-boundary point k = (0, 0.5, 0), is weak: its Kane energy 2|p|²/m is 0.09 eV, as a mean over polarisations. Several states lie at each end, and the Kane energy is summed over those at one end. The first transition at that point whose mean Kane energy is 1 eV or more lies 0.65 eV higher.", "Some polarisation reaches 1 per μm at 4.47 eV, and at 5.48 eV all of them do, a spread of 1.01 eV. The first polarisation lies at 26° from a and the last at 23° from c, 80° apart. In between, the strongest absorption falls back to 1.8 per μm, at 4.76 eV.", "Up to 11 eV, the mean ε₂, smoothed by 0.1 eV, has 5 peaks, of which the lowest in energy and the most prominent are 0.98 at 5.2 eV, 1.2 at 6.7 eV, 1.4 at 7.4 eV and 3.0 at 8.4 eV.", "The remaining notes are on the crystal's structure and ground state.", "Its volume ends 10% smaller and its cell's c ends 7% shorter than in the measured structure from which it began. The calculation leaves out thermal and zero-point expansion."]}, "run_times": {"this_property": ["HSE06 single point with band energies (64 atoms, 12 k-points, bands at 7 k-points): 41 s on 16 vCPUs (Intel Xeon).", "r²SCAN+rVV10 single point with independent-particle optics (64 atoms, 32 k-points, 16-point k-mesh for the optics, 233 bands, k·p interpolation between the k-points): 43 s on 16 vCPUs (Intel Xeon).", "r²SCAN+rVV10 single point with independent-particle optics (64 atoms, 32 k-points, 1 k-point for the optics, 87 empty bands): 32 s on 16 vCPUs (Intel Xeon).", "Together these used 31 vCPU-minutes."]}}